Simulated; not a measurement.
{"formula": "Ca6In2NF", "space_group": "Fm-3m", "property": "electric field gradients and quadrupole couplings", "method": {"name": "r²SCAN", "program": "dft", "known_error": "In our tests on 74 crystals, none a known magnet or with a U, 83 quadrupole couplings lay typically 10% from the measured ones, but small ones can be far off, and in four salts with nearly degenerate d orbitals Fe's Mössbauer splittings were mostly 1.6 to 3 times too large."}, "notes": ["The gradients are for atoms at rest. Vzz is the tensor's principal value of largest size. A coupling is the size of eQVzz/h, for the isotope's tabulated quadrupole moment Q (Stone, IAEA, INDC(NDS)-0833, 2021).", "Spin–orbit coupling is left out, which can move the gradients at and beside In. In our tests it moved some heavy elements' by next to nothing, and Bi's in Bi₂Se₃ by over half.", "The gradients are those of the magnetic state, whose order, uneven filling of the orbitals or slight distortion can give a site a gradient or an asymmetry that the structure's symmetry forbids. Where it makes a site's atoms differ, the largest is given. An NQR line leaves out the hyperfine field of that order, which would split it.", "The remaining notes are on the crystal's structure and ground state.", "r²SCAN can give a metal moments that are too large, or that the real one lacks, and can choose the wrong order."], "caution": "The crystal's structure or ground state is in some doubt; see the notes after the results.", "structure": {"cell": {"a": 9.885}, "sites": [["Ca", "24e", 0.2402, 0, 0], ["In", "8c", 0.25, 0.25, 0.25], ["N", "4a", 0, 0, 0], ["F", "4b", 0.5, 0.5, 0.5]], "relaxed_in": "r²SCAN", "starting_structure": "a calculated one from the Materials Project"}, "values": {"sites": {"Ca": {"Vzz_1e21_V_per_m2": -2.32, "asymmetry": 0.0, "Vzz_axis": "along ⟨100⟩ (along its bonds to F and N)", "isotope": "43Ca", "quadrupole_coupling_size_MHz": 2.29, "highest_NQR_line_MHz": 0.491}, "In": {"Vzz_1e21_V_per_m2": 0.0}, "N": {"Vzz_1e21_V_per_m2": 0.0}, "F": {"Vzz_1e21_V_per_m2": 0.0}}}, "ground_state": {"method": "r²SCAN", "program": "dft", "energy_above_hull_meV_per_atom": 0, "magnetic_order": "ferromagnetic", "kind_of_order_is_decided_in_this_method": false}, "notes_on_the_results": {"notes": ["Among the atoms of Ca, Vzz lies along 3 different directions.", "The remaining notes are on the crystal's structure and ground state.", "The magnetic order is undecided, since a rougher run with opposed spins, which are slight within the atomic spheres, ended near or below parallel spins and wasn't followed up."]}, "run_times": {"this_property": ["r²SCAN single point with electric field gradients, 2 runs (10 atoms, spin-polarised): 17 s (9×9×9 k-mesh) and 29 s (12×12×12 k-mesh) on 16 vCPUs (AMD EPYC)."]}}